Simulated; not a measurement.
{"formula": "PbZrO3", "space_group": "Amm2", "property": "barrier to an ion's migration", "of": {"ion": "O", "charge": -2, "mechanism": "vacancy", "path": "the easiest"}, "method": {"name": "HSE06 in a supercell, on paths from nudged elastic bands in the learned potential PET-MAD", "program": "The DFT code, with UPET 0.3.1 and ASE 3.30 for the paths", "known_error": "In our tests on 21 barriers of charged defects in insulators, nearly all of them vacancies, HSE06 missed the measured one by 0.16 eV on average and was too low in 17, where r²SCAN missed by 0.13 eV."}, "notes": ["The barrier is the least energy, above the lowest form of one isolated vacancy, at which the hops that were found join into an endless path. The energy to make the vacancy, its binding to other defects, and zero-point motion are left out.", "The supercell has 80 atoms and repeats every 11.8 Å, with the crystal's lattice held. The vacancy is made by removing O²⁻, against a uniform background charge, so no polaron goes with it. The lattice is r²SCAN's, and HSE06's own could give another barrier. The potential has no notion of charge, so its own energies may be those of another charge.", "The potential's own figures and the size corrections come from structures that the learned potential PET-MAD relaxed and DFT didn't. The potential was trained on r²SCAN, and has no notion of charge.", "Each energy has its own size correction, for the strain between the defect and its periodic copies, which the potential finds in a cell of 320 atoms. By a sum over point charges, the charge's interaction with its copies makes the barrier too high by about 0.4 eV divided by the static permittivity, which wasn't calculated.", "HSE06 samples the supercell's whole zone with one special k-point.", "An element's sites are numbered in the order in which the structure lists them.", "The search follows a limited number of forms and hops, and can miss a lower path.", "Fixed settings of the search for hops, unless a run says otherwise: BFGS relaxes the defect's forms to 0.015 eV/Å or for 150 steps, whichever comes first. Each hop is first relaxed halfway along, in up to 5 of the roomiest ways past the atoms in between. Only hops that may bear on a barrier, and a few more, get a band, by one of those ways. Another way gets one only if its middle lies below that band's top, so a lower way can be missed. A band starts with 5 to 9 images between its ends, and has springs of 1 eV/Å² and the improved tangent. FIRE moves it to 0.3 eV/Å or for 25 steps, and then, with its top image climbing and looser limits for the others, to 0.04 eV/Å or for 80 steps. A band that passes a resting place is split there. A top image that hasn't settled is then moved on its own, by BFGS. A hop is given up if its ends relax to other places, if over 0.12 eV/Å is left on its top image, or if an atom jumps over 2.2 Å between images. In a larger cell BFGS relaxes each form and saddle to 0.01 eV/Å or for 110 steps, with a saddle kept from moving along its band. Any band still running 120 minutes into the search is stopped, and so is any relaxation at 180 minutes.", "Fixed settings of DFT's correction of a hop: it takes up to 10 quasi-Newton steps, which start from the potential's force constants and move no atom over 0.2 Å. They end once the next is predicted to change the energy by under 0.02 eV, or 0.06 after the last that is allowed, and that change is added. A saddle whose first forces reach 0.15 eV/Å (rms) is also tested by a step off it, if any step is left. HSE06 takes its own such steps after the semilocal functional's, from that one's geometry and force constants wherever it has settled the cell.", "The values leave out spin–orbit coupling.", "The remaining notes are on the crystal's structure and ground state.", "A real form can lie above another if it is made at high pressure or temperature. DFT can also misrank two forms, as r²SCAN puts rutile above anatase, and hcp Co above bcc.", "The gap in r²SCAN is typically 20 to 30% too narrow, by our tests.", "With spin–orbit coupling a gap in r²SCAN is usually too narrow, so it needn't be nearer the real one than the gap without."], "caution": "Some of these results are doubtful; see the notes after them.", "structure": {"cell": {"a": 4.134, "b": 5.894, "c": 6.024}, "sites": [["Pb", "2a", 0, 0, 0], ["Zr", "2b", 0.5, 0, 0.4408], ["O", "2a", 0, 0, 0.389], ["O", "4e", 0.5, 0.2342, 0.1516]], "relaxed_in": "r²SCAN", "starting_structure": "a calculated one from the Materials Project"}, "values": {"barrier_eV": 0.49, "path_crosses_the_crystal": "along c", "hops_calculated_in_DFT": [{"between": "O2 and O2", "length_Å": 3.02, "direction": "in the bc plane", "saddle_above_the_lowest_form_eV": 0.49}], "energy_above_the_lowest_form_eV": {"O2": 0.0, "O1": 0.27}, "neighbours_of_the_moving_ion": {"at_the_limiting_saddle": "1 Zr at 2.03 Å and 2 Pb at 2.23 to 2.31 Å", "nearest_other_atom_there": "O at 2.68 Å", "nearest_Zr_there_had_they_not_moved": "1.81 Å", "nearest_Zr_when_it_is_on_its_lattice_site": "2 at 2.02 to 2.22 Å"}, "size_correction_in_the_barrier_eV": 0.03, "by_the_learned_potential_alone": {"barrier_eV": 0.62, "energies_along_the_limiting_hop_without_size_correction_eV": [0.05, 0.12, 0.41, 0.59, 0.3, 0.17, 0.01], "limiting_hop_bows_by_Å": 0.4}}, "ground_state": {"method": "r²SCAN", "program": "dft", "energy_above_hull_meV_per_atom": 41, "magnetic_order": "none"}, "notes_on_the_results": {"notes": ["In PET-MAD the perfect supercell is slightly unstable: relaxed from small random shifts, its atoms end up to 0.28 Å from their sites, and its energy falls by 5.6 meV per atom, or 0.45 eV in all. The hops are those of the distorted supercell, with one of each kind standing for the rest, though sites that should be alike differ by 0.05 eV.", "As the potential relaxes it, without DFT, the vacancy is lowest at O2. It is 0.23 eV higher at O1.", "For comparison, r²SCAN by the DFT code puts the limiting saddle 0.50 eV above the same form of the vacancy, with the same correction for the cell's size, where HSE06 has 0.49.", "On the vacancy as r²SCAN had relaxed it, HSE06 found forces of 0.08 eV/Å (rms), and took 1 step, which moved atoms by up to 0.05 Å. On the saddle as r²SCAN had relaxed it, HSE06 found forces of 0.09 eV/Å (rms), and took 1 step, which moved atoms by up to 0.07 Å.", "Of 10 candidate hops, the potential has a finished band for 3. With no correction for the cell's size, it has the limiting hop's top at 0.59 eV. The lowest hops that this calculation left to the potential are one from O2 to O2, of 2.76 Å along b, with its top at 0.97 eV; one from O1 to O1, of 4.13 Å along a, at 4.63 eV by a path that bows 2.4 Å. Those with no finished band include one from O2 to O2, of 3.13 Å along b, whose roughly relaxed middle lies at 0.56 eV.", "HSE06's barrier was sought only for the easiest path. In the semilocal functional, the easiest path takes 0.50 eV, and joining hops into one network in all three directions takes 0.52 eV without a size correction, by a calculation that rests partly on structures which only the potential PET-OMat relaxed.", "In the supercell the potential has 0.59 eV for the saddle that limits its own easiest path, and on the same structures, with no atom moved, a second potential, PET-OMat, has 0.51 eV.", "The remaining notes are on the crystal's structure and ground state.", "Another structure of this formula, a measured one (COD 2003071) in space group Pbam, lies 8 meV per atom below the crystal."]}, "run_times": {"this_property": ["HSE06 single point, 7 runs: from 4 s (5 atoms, 36 k-points) to 1.8 min (79 atoms, 1 k-point, charged cell) on 16 vCPUs, summing to 7.2 min.", "r²SCAN single point, 7 runs: from 4 s (5 atoms, 36 k-points) to 37 s (79 atoms, 1 k-point, charged cell) on 4 vCPUs, summing to 2.7 min.", "The learned potential PET-MAD, relaxations and nudged elastic bands for a vacancy's hops, then single points of the smaller cell in PET-OMat (79 atoms, at least 3 paths, minima and saddles relaxed again with 319 atoms): 23 min on 16 vCPUs (Intel Xeon).", "The learned potential PET-MAD, finite-difference Hessian to precondition DFT's steps, 3 runs (79 atoms): 69 to 73 s each on 4 vCPUs (AMD EPYC), summing to 3.5 min.", "Together these used 8.4 vCPU-hours."]}}